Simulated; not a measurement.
{"film": "hydrogenated amorphous silicon, with 10% H", "guest": "Bi", "charge": "0", "method": "Plane-wave PAW DFT in our DFT code, at Γ, in fixed periodic cells with one added atom of the guest. Many starts were proposed by a learned potential, and r²SCAN found every structure here, with a cutoff of 330 eV, coarse grids and a held total spin. Energies are single points at those structures, with a free spin and the program's search for lower electronic states, in r²SCAN, r²SCAN+rVV10 and PBEsol at 570 eV, and in HSE06 and DD-PBE0 at 510 eV. (The cutoffs are smooth, and the program's warnings quote their upper ends, 10% higher.) Another method may prefer another site, spin or path than r²SCAN's. DD-PBE0 is PBE0 with 1/ε∞ of exact exchange, here 0.09. A full shell with a wide gap was tested for a magnetic state only in r²SCAN. There is no spin–orbit coupling, and no thermal or zero-point term. A cell's highest filled and lowest empty Kohn–Sham levels are given where they lie at the guest, shifted for its images, which can put them outside the gap.", "cells": "The film is modelled by 6 periodic cells, with no surface, which were chosen from 20 for a low energy, a wide gap and few dangling bonds. First learned NEP potentials quenched them from the melt at a median rate of about 20 K/ps and a chosen density, with springs against gas molecules, and the learned PET-MAD-S 1.6 annealed those. r²SCAN, in an earlier build of our DFT code, then aged each by keeping whichever of over 100 local disturbances lowered it, and r²SCAN+rVV10 relaxed it to zero stress. This record uses 3 of them.", "check_against_measurements": "This has only loose comparisons, with trap-limited diffusion in amorphous silicon without hydrogen. r²SCAN's barriers of Cu⁺, Ag⁺ and Li⁺ are 9%, 27% and 41% under those, and neutral Au's is 29% over. In the method's main check, which it missed, singly charged ions' barriers in SiO₂ and As₂Se₃ were about a quarter too low.", "known_errors": "Cells' barriers scatter by a median 21% of their mean. A missed chain leaves a barrier too high, and a missed site too low. Searched twice as hard from another seed, 11 barriers under 2.8 eV moved by a mean of 7% (37% at worst). Higher ones are usually too high: 11 moved by a mean of 12% (39% at worst), mostly downwards. The RPA, at r²SCAN's structures, differed from 113 full shells' barriers by a mean of 4%, and VASP's r²SCAN from 14 barriers by 1%. In cells four times as large, 9 barriers at charge +1 moved by a mean of 1.4%, and 3 other saddles weren't found again. Real films have rarer and deeper traps, and other defects, than a few small cells do.", "film_alone": {"atoms_in_a_cell": {"H": 12, "Si": 108}, "density_g_per_cm3": 2.16, "r²SCAN_permittivity_at_Γ_as_a_median_of_three_cells": {"static": 11.52, "optical": 11.04}, "gap_at_Γ_eV": {"r²SCAN": 1.27, "r²SCAN+rVV10": 1.26, "PBEsol": 1.04, "HSE06": 1.65, "DD-PBE0": 1.51}}, "definitions": "A cell's barrier is the highest top on the lowest chain of hops found that takes the guest from its lowest site to a site at least 10 Å away, and counts from the lowest site. The search, in r²SCAN, pulled the guest from the low sites in many directions, ran elastic bands between some of them, converged the saddles that mattered, and relaxed to both sides of each. The other methods were run only at the first site and r²SCAN's one or two highest tops, so they can miss their own highest. It's that atom's own barrier, with no field and no other defect. The charge is the whole cell's, and the barrier has no correction for its images. The film's strain energy is that of its atoms as they stand, with the guest taken away, over the untouched film. Its lasting change compares the last site with the first, each emptied and relaxed. Two of the film's atoms count as bonded up to 0.33 Å over their covalent radii's sum, unless both are Si, Ge, B or P and they share two or more N, O or C neighbours. A bond is listed as broken or made only if their distance also changes by over 0.5 Å, and a metal's contacts with metals, Si or Ge aren't listed.", "this_charge's_mean_energy_over_the_stablest_at_mid-gap_eV": {"r²SCAN": 0.0, "HSE06": 0.0}, "mean_barrier_eV": {"r²SCAN": 3.79, "r²SCAN+rVV10": 3.81, "PBEsol": 3.13, "HSE06": 3.66, "DD-PBE0": 3.52}, "methods_spread_percent_of_r²SCAN's": 18, "methods_agree_on_the_cells'_order": true, "rates": {"about": "log₁₀ of the rate a second of such a move, from each method's mean barrier, with an assumed prefactor of 10¹³ a second, no field, and the film and the charge unchanged. An error of 0.2 eV is 1.5 powers of ten at 400 °C.", "100 °C": {"r²SCAN": -38.2, "r²SCAN+rVV10": -38.5, "PBEsol": -29.3, "HSE06": -36.4, "DD-PBE0": -34.5, "r²SCAN's_slowest_and_fastest_cells": [-47.8, -30.1]}, "400 °C": {"r²SCAN": -15.4, "r²SCAN+rVV10": -15.5, "PBEsol": -10.4, "HSE06": -14.4, "DD-PBE0": -13.4, "r²SCAN's_slowest_and_fastest_cells": [-20.7, -10.9]}}, "by_cell": {"cell 1": {"search": "4 paths that a learned potential proposed, 245 pulls (83 of them drawing together atoms of the film that had lost a bond) and 12 bands met 131 sites and 1 converged saddles, in 21,402 force calls, of which the last 8,002 gained little or nothing.", "barrier_eV": {"r²SCAN": 4.5, "r²SCAN+rVV10": 4.54, "PBEsol": 3.61, "HSE06": 4.29, "DD-PBE0": 4.15}, "r²SCAN": {"lowest_site": {"film's_bonds_changed": {"broken": {"Si–Si": 4}, "made": {"Si–Si": 2}}, "neighbours_Å": "Si 2.67, Si 2.72, Si 2.77", "cell's_moment_μB": 1.0, "guest's_Hirshfeld_moment_μB": 0.01, "film's_strain_energy_eV": 1.76, "atoms_within_3.6_Å_of_the_guest_xyz": "Si -0.39 0.87 2.49; Si 2.09 -1.37 1.06; Si 1.28 2.40 -0.51; H -0.96 -1.07 -2.74; H 1.78 0.36 -2.70; H -3.15 -0.63 -1.37; H -3.20 -1.09 0.97; H -1.36 -2.99 1.31"}, "highest_top": {"distance_from_the_lowest_site_Å": 6.8, "film's_bonds_changed_since_then": {"broken": {"Si–Si": 5}, "made": {"Si–Si": 5}}, "neighbours_Å": "Si 2.48, Si 2.48, Si 2.57", "cell's_moment_μB": 1.0, "film's_strain_energy_eV": 4.45, "atoms_within_3.6_Å_of_the_guest_xyz": "Si 1.29 1.41 -1.58; Si 0.62 -2.05 1.26; Si -2.45 0.67 0.38; Si -0.85 -1.23 2.98; Si -0.02 3.19 -1.08; Si -1.92 0.86 2.63; Si 1.48 -0.05 -3.25; Si -2.26 2.62 -0.94"}, "hops": [{"top_eV": 1.7, "top_is": "the highest point of a pull or a band, as no saddle converged", "neighbours_at_the_top_Å": "H 2.31, Si 2.70, Si 2.76", "next_site_eV": 0.46, "neighbours_there_Å": "Si 2.70, Si 2.71, Si 2.85", "guest_moves_Å": 0.6, "film's_largest_move_Å": 2.1, "lesser_sites_passed": 2}, {"top_eV": 2.97, "top_is": "the highest point of a pull or a band, as no saddle converged", "neighbours_at_the_top_Å": "H 1.91, Si 2.70, Si 2.83", "next_site_eV": 2.07, "neighbours_there_Å": "H 1.80, Si 2.67, Si 2.69", "guest_moves_Å": 2.2, "film's_largest_move_Å": 2.3, "lesser_sites_passed": 1}, {"top_eV": 3.12, "top_is": "the highest point of a pull or a band, as no saddle converged", "neighbours_at_the_top_Å": "H 2.04, H 2.24, Si 2.71", "next_site_eV": 2.11, "neighbours_there_Å": "H 1.82, Si 2.73, Si 2.75", "guest_moves_Å": 1.2, "film's_largest_move_Å": 3.0}, {"top_eV": 4.5, "top_is": "the highest point of a pull or a band, as no saddle converged", "neighbours_at_the_top_Å": "Si 2.48, Si 2.48, Si 2.57", "next_site_eV": 3.63, "neighbours_there_Å": "Si 2.51, Si 2.58, Si 2.70, Si 3.04, Si 3.07", "guest_moves_Å": 6.1, "film's_largest_move_Å": 3.0, "lesser_sites_passed": 6}, {"top_eV": 4.37, "top_is": "the highest point of a pull or a band, as no saddle converged", "neighbours_at_the_top_Å": "Si 2.51, Si 2.60, Si 2.84, Si 3.00, Si 3.05, Si 3.11, Si 3.17", "next_site_eV": 3.29, "neighbours_there_Å": "Si 2.61, Si 2.62, Si 2.69", "guest_moves_Å": 1.0, "film's_largest_move_Å": 1.4, "lesser_sites_passed": 1}, {"top_eV": 4.38, "top_is": "the highest point of a pull or a band, as no saddle converged", "neighbours_at_the_top_Å": "Si 2.66, Si 2.71, Si 2.81, Si 2.95, Si 2.99, Si 3.07, Si 3.07", "next_site_eV": 2.82, "neighbours_there_Å": "Si 2.63, Si 2.64, Si 2.97", "guest_moves_Å": 6.2, "film's_largest_move_Å": 2.0, "lesser_sites_passed": 5}], "film's_bonds_changed_at_the_end": {"broken": {"Si–Si": 3}, "made": {"Si–Si": 4}}, "lasting_change_in_the_film_eV": -0.83}}, "cell 2": {"search": "5 paths that a learned potential proposed, 136 pulls and 12 bands met 72 sites and 1 converged saddles, in 12,045 force calls, of which the last 5,520 gained little or nothing.", "barrier_eV": {"r²SCAN": 3.19, "r²SCAN+rVV10": 3.2, "PBEsol": 2.89, "HSE06": 3.18, "DD-PBE0": 3.09}, "r²SCAN": {"lowest_site": {"film's_bonds_changed": {"broken": {"Si–Si": 1}}, "neighbours_Å": "Si 2.62, Si 2.71, Si 3.03, Si 3.14", "cell's_moment_μB": 1.0, "guest's_Hirshfeld_moment_μB": 0.28, "film's_strain_energy_eV": 1.25, "atoms_within_3.6_Å_of_the_guest_xyz": "Si 0.35 2.55 0.52; Si 2.71 -0.08 0.09; Si -2.37 -0.51 1.82; Si -0.27 -1.03 2.95; Si 0.09 0.96 -3.10; Si 2.26 -2.33 -0.15; Si 0.98 2.64 -1.71; Si 0.60 -2.93 -1.71"}, "highest_top": {"distance_from_the_lowest_site_Å": 7.4, "film's_bonds_changed_since_then": {"broken": {"Si–Si": 1}, "made": {"Si–Si": 1}}, "neighbours_Å": "Si 2.48, Si 2.52, Si 3.06, Si 3.06, Si 3.08, Si 3.10, Si 3.18", "cell's_moment_μB": 1.0, "guest's_Hirshfeld_moment_μB": 0.38, "film's_strain_energy_eV": 3.5, "atoms_within_3.6_Å_of_the_guest_xyz": "Si 0.01 1.18 2.19; Si 1.23 -2.20 0.24; Si -0.96 -0.72 -2.81; Si -1.70 2.30 1.09; Si 0.22 1.34 -2.76; Si 0.77 -2.18 -2.07; Si -0.98 2.77 -1.22"}, "hops": [{"top_eV": 2.53, "top_is": "the highest point of a pull or a band, as no saddle converged", "neighbours_at_the_top_Å": "Si 2.59, Si 2.61, Si 2.93, Si 3.00, Si 3.01", "next_site_eV": 2.13, "neighbours_there_Å": "Si 2.64, Si 2.72, Si 2.74, Si 2.83, Si 3.17", "guest_moves_Å": 4.8, "film's_largest_move_Å": 1.7, "lesser_sites_passed": 1}, {"top_eV": 2.49, "top_is": "the highest point of a pull or a band, as no saddle converged", "neighbours_at_the_top_Å": "Si 2.74, Si 2.77, Si 2.83, Si 2.89, Si 2.91, Si 2.95", "next_site_eV": 1.22, "neighbours_there_Å": "Si 2.63, Si 2.64", "guest_moves_Å": 2.1, "film's_largest_move_Å": 1.8}, {"top_eV": 1.64, "top_is": "the highest point of a pull or a band, as no saddle converged", "neighbours_at_the_top_Å": "Si 2.64, Si 2.84, Si 2.99, Si 3.03, Si 3.04, Si 3.17", "next_site_eV": 0.91, "neighbours_there_Å": "Si 2.65, Si 2.65, Si 3.04", "guest_moves_Å": 0.6, "film's_largest_move_Å": 1.3}, {"top_eV": 3.19, "top_is": "the highest point of a pull or a band, as no saddle converged", "neighbours_at_the_top_Å": "Si 2.48, Si 2.52, Si 3.06, Si 3.06, Si 3.08, Si 3.10, Si 3.18", "next_site_eV": 0.81, "neighbours_there_Å": "Si 2.75, Si 2.79, Si 3.06, Si 3.10, Si 3.16", "guest_moves_Å": 5.4, "film's_largest_move_Å": 0.7, "lesser_sites_passed": 1}, {"top_eV": 1.33, "top_is": "the highest point of a pull or a band, as no saddle converged", "neighbours_at_the_top_Å": "Si 2.71, Si 2.96, Si 3.08", "next_site_eV": 0.7, "neighbours_there_Å": "Si 2.65, Si 2.67, Si 2.72", "guest_moves_Å": 0.4, "film's_largest_move_Å": 0.8, "lesser_sites_passed": 1}, {"top_eV": 1.9, "top_is": "the highest point of a pull or a band, as no saddle converged", "neighbours_at_the_top_Å": "Si 2.71, Si 2.74, Si 2.91, Si 3.04", "next_site_eV": 1.0, "neighbours_there_Å": "Si 2.63, Si 2.64, Si 3.04, Si 3.10", "guest_moves_Å": 5.0, "film's_largest_move_Å": 2.3, "lesser_sites_passed": 2}], "film's_bonds_changed_at_the_end": {"broken": {"Si–Si": 1}, "made": {"Si–Si": 1}}, "lasting_change_in_the_film_eV": 0.0}}, "cell 3": {"search": "4 paths that a learned potential proposed, 334 pulls (133 of them drawing together atoms of the film that had lost a bond) and 10 bands met 228 sites and 2 converged saddles, in 27,194 force calls, of which the last 7,913 gained little or nothing.", "barrier_eV": {"r²SCAN+rVV10": 3.68, "PBEsol": 2.89, "HSE06": 3.5, "DD-PBE0": 3.32}, "r²SCAN": {"lowest_site": {"film's_bonds_changed": {"broken": {"Si–H": 2, "Si–Si": 4}, "made": {"Si–H": 1, "Si–Si": 4}}, "neighbours_Å": "H 1.80, Si 2.64, Si 2.79", "cell's_moment_μB": 1.0, "film's_strain_energy_eV": 2.09, "atoms_within_3.6_Å_of_the_guest_xyz": "H -0.89 0.74 -1.38; Si -1.37 -2.23 -0.33; Si 2.21 -0.87 -1.47; H 0.53 2.62 -1.05; H -2.94 0.71 0.63; H -0.80 0.38 -3.43; Si 3.54 -0.20 0.28"}, "highest_top": {"distance_from_the_lowest_site_Å": 8.9, "film's_bonds_changed_since_then": {"broken": {"Si–Si": 1}, "made": {"Si–H": 1, "Si–Si": 1}}, "neighbours_Å": "Si 2.72, Si 2.73, Si 2.86, Si 2.95, Si 3.02, Si 3.06, Si 3.09, Si 3.11", "cell's_moment_μB": 1.0, "guest's_Hirshfeld_moment_μB": 0.28, "film's_strain_energy_eV": 0.72, "atoms_within_3.6_Å_of_the_guest_xyz": "Si -1.38 -2.06 1.10; Si 1.52 -0.04 2.27; Si -2.00 -1.71 -1.12; Si 2.91 0.21 0.42; Si -0.03 1.67 2.52; Si 0.02 -2.01 -2.30; Si -3.02 0.43 -0.47; Si -0.25 3.04 0.59; Si 0.80 0.05 -3.16; Si -1.89 2.47 -1.03; Si 2.77 0.57 -1.94; Si -2.98 -0.49 1.70"}, "hops": [{"top_eV": 1.4, "top_is": "the highest point of a pull or a band, as no saddle converged", "neighbours_at_the_top_Å": "H 1.81, Si 2.67", "next_site_eV": 0.33, "neighbours_there_Å": "H 1.80, Si 2.71, Si 2.74", "guest_moves_Å": 1.2, "film's_largest_move_Å": 1.3}, {"top_eV": 1.62, "top_is": "the highest point of a pull or a band, as no saddle converged", "neighbours_at_the_top_Å": "Si 2.64, Si 2.66", "next_site_eV": 0.57, "neighbours_there_Å": "Si 2.59, Si 2.62, Si 2.77", "guest_moves_Å": 2.2, "film's_largest_move_Å": 1.8, "lesser_sites_passed": 2}, {"top_eV": 2.03, "top_is": "the highest point of a pull or a band, as no saddle converged", "neighbours_at_the_top_Å": "H 2.29, Si 2.52, Si 2.69", "next_site_eV": 0.16, "neighbours_there_Å": "Si 2.61, Si 2.69, Si 2.73", "guest_moves_Å": 3.5, "film's_largest_move_Å": 1.2, "lesser_sites_passed": 2}, {"top_eV": 3.3, "top_is": "the highest point of a pull or a band, as no saddle converged", "neighbours_at_the_top_Å": "Si 2.55, Si 2.75, Si 2.78, Si 2.82", "next_site_eV": 2.04, "neighbours_there_Å": "Si 2.61, Si 2.74, Si 2.78, Si 3.15", "guest_moves_Å": 1.7, "film's_largest_move_Å": 1.5}, {"top_is": "the highest point of a pull or a band, as no saddle converged", "neighbours_at_the_top_Å": "Si 2.72, Si 2.73, Si 2.86, Si 2.95, Si 3.02, Si 3.06, Si 3.09, Si 3.11", "next_site_eV": 2.3, "neighbours_there_Å": "Si 2.75, Si 2.77, Si 2.82, Si 2.85, Si 2.91, Si 3.01, Si 3.06, Si 3.08, Si 3.14", "guest_moves_Å": 7.2, "film's_largest_move_Å": 1.4, "lesser_sites_passed": 3}, {"top_eV": 3.42, "neighbours_at_the_top_Å": "Si 2.65, Si 2.73, Si 2.75, Si 2.78, Si 2.84, Si 3.04, Si 3.12", "next_site_eV": 3.14, "neighbours_there_Å": "Si 2.66, Si 2.67, Si 2.78, Si 2.81, Si 3.02, Si 3.13", "guest_moves_Å": 2.2, "film's_largest_move_Å": 1.5}], "film's_bonds_changed_at_the_end": {"broken": {"Si–Si": 2}, "made": {"Si–H": 1, "Si–Si": 1}}, "lasting_change_in_the_film_eV": 0.0}}}, "doubts": ["Some of these results are doubtful; see the notes after them."], "notes_on_the_results": {"doubts": ["At the lowest site in cell 1, in r²SCAN, r²SCAN+rVV10, PBEsol, HSE06 and DD-PBE0, much of the spin lies in the film, away from the guest.", "At the highest top in cell 1, in r²SCAN, r²SCAN+rVV10 and PBEsol, an electron lies in the film, away from the guest.", "At the highest top in cell 1, in HSE06 and DD-PBE0, much of the spin lies in the film, away from the guest.", "The highest top in cell 1 is the highest point of a pull or a band, as no saddle converged, so it's rough.", "At the lowest site in cell 2, the program questions the state or energy in DD-PBE0 (gap_may_close).", "The highest top in cell 2 is the highest point of a pull or a band, as no saddle converged, so it's rough, and more often too high than too low.", "At the lowest site in cell 3, in r²SCAN, r²SCAN+rVV10, PBEsol, HSE06 and DD-PBE0, much of the spin lies in the film, away from the guest.", "The highest top in cell 3 is the highest point of a pull or a band, as no saddle converged, so it's rough."]}, "run_times": ["further relaxations at one charge, in r²SCAN at the searches' cutoff, in our DFT code, 3 runs (121 atoms): 169 to 193 s each on one H100.", "a stretch of the search for hops, in r²SCAN at the searches' cutoff, in our DFT code, 7 runs (121 atoms): 240 to 4,216 s each on one H100.", "searches for saddles and their ends with a learned potential, and not DFT, 6 runs (121 atoms): 185 to 338 s each on one shared H100.", "saddles from proposed paths, in r²SCAN at the searches' cutoff, in our DFT code, 3 runs (121 atoms): 607 to 759 s each on one H100.", "single points in r²SCAN, with the search for lower states, in our DFT code, 11 runs (120 to 121 atoms): 64 to 1,579 s each on 8 vCPUs (AMD EPYC 9755).", "single points in r²SCAN, then r²SCAN+rVV10, then PBEsol, with the search for lower states, in our DFT code, 7 runs (121 atoms): 290 to 523 s each on 8 vCPUs (AMD EPYC 9755).", "single points in HSE06, then DD-PBE0, with the search for lower states, in our DFT code, 7 runs (121 atoms): 21 to 43 s each on one H100.", "relaxations of the film with the guest taken out, in r²SCAN at the searches' cutoff, in our DFT code, 3 runs (120 atoms): 1,550 to 1,890 s each on 4 vCPUs (AMD EPYC 9755).", "bands that could complete a lower chain, in r²SCAN at the searches' cutoff, in our DFT code, 2 runs (121 atoms): 94 to 104 s each on one H100."]}